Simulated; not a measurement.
{"formula": "Ac2TeSe2", "space_group": "P-3m1", "property": "refractive index and optical absorption", "method": {"name": "r²SCAN+rVV10 by independent particles, moved to HSE06's gap, without excitons, local fields, phonons or spin–orbit coupling", "program": "dft", "known_error": "In our tests on 54 crystals with direct gaps over 1.2 eV, it missed the refractive index measured below the gap by 3% on average, while Abbe numbers were about a quarter too high, and absorption near the edge was often only half the measured."}, "notes": ["If p, d or f levels of Te form a band edge, spin–orbit coupling mixes them, which can brighten a weak or forbidden transition, though not one that parity forbids.", "The onsets share the error of HSE06's gap. In our tests on 150 semiconductors to which it gave 1 to 4 eV, HSE06 missed the measured gap by 0.3 eV on average, and was up to about 1 eV too narrow in ionic ones.", "The remaining notes are on the crystal's structure and ground state.", "The gap in r²SCAN+rVV10 is typically 20 to 30% too narrow, by our tests."], "caution": "Some of these results are doubtful; see the notes after them.", "structure": {"cell": {"a": 5.039, "c": 8.077}, "sites": [["Ac", "2d", "1/3", "2/3", 0.254], ["Te", "1a", 0, 0, 0], ["Se", "2d", "1/3", "2/3", 0.6403]], "relaxed_in": "r²SCAN+rVV10", "starting_structure": "a calculated one from the Alexandria database"}, "values": {"refractive_index_at_long_wavelengths": 2.52, "electronic_permittivity": 6.35, "refractive_index_at_589_nm": 2.7, "refractive_index_at_589_nm_by_polarisation": {"across c": 2.71, "along c": 2.67}, "birefringence_at_long_wavelengths": 0.035, "birefringence_at_589_nm": 0.041, "abbe_number": 11, "onset_of_direct_absorption_at_1_per_μm_eV": 3.13, "onset_above_band_gap_eV": 0.52, "onset_of_direct_absorption_at_10_per_μm_eV": 3.56, "direct_absorption_at_589_nm_per_μm": 0, "efficiency_of_an_ideal_solar_cell_0.5_μm_thick_by_direct_absorption_percent": 2.8}, "ground_state": {"method": "r²SCAN+rVV10", "program": "dft", "energy_above_hull_meV_per_atom": 18, "magnetic_order": "none"}, "notes_on_the_results": {"notes": ["Every transition is moved up by 0.38 eV, which makes the least direct gap 3.00 eV, as in HSE06. The band gap in HSE06 is 2.61 eV, and without phonons nothing is absorbed between the two.", "The transition across r²SCAN+rVV10's least direct gap, at Γ, is weak: its Kane energy 2|p|²/m is 0.17 eV, as a mean over polarisations (0.00 across c and 0.52 along c). The first transition at that point whose mean Kane energy is 1 eV or more lies 0.08 eV higher.", "The polarisations' onsets lie close together: their spread, from where one reaches 1 per μm to where all do, is 0.01 eV.", "Up to 10 eV, the mean ε₂, smoothed by 0.1 eV, has a peak of 13 at 5.5 eV.", "Sunlight (AM1.5G) offers 5.0 mA/cm² above the band gap of 2.61 eV, of which a film 500 nm thick on a mirror, with no reflection at its front, absorbs 1.3 by direct transitions. With only the radiative loss of a perfect absorber with that gap, a film's efficiency would be 2.8%. With so indirect a gap a real film also absorbs with a phonon's help, as silicon does, and could be far more efficient.", "Spin–orbit coupling, which is left out, narrows the least direct gap by 0.21 eV, and may move the onsets by as much."]}, "run_times": {"this_property": ["HSE06 single point with band energies (5 atoms, 75 k-points, bands at 5 k-points): 46 s on 16 vCPUs (Intel Xeon).", "r²SCAN+rVV10 single point with independent-particle optics, 2 runs (5 atoms, 144 k-points): 40 s (1 k-point for the optics, 37 empty bands) and 5.5 min (55 empty bands, k·p interpolation between the k-points) on 4 vCPUs (Intel Xeon).", "Together these used 37 vCPU-minutes."]}}